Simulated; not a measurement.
{"formula": "Rb2Np2O7", "space_group": "Imma", "property": "magnetic ground state among collinear orders", "method": {"name": "r²SCAN+U (U = 1 eV on Np)", "program": "dft", "known_error": "Our tests don't give its error for the magnetic order of a compound of Np or Pu, and it can choose the wrong order, or give one to a crystal that really has none."}, "notes": ["The moments are spins alone, and a site's is that within a sphere whose radius is about 0.4 of its atom's shortest bond.", "A label such as Np1 counts that element's sites, in the structure's order.", "The values with spin–orbit coupling rest on a further run, with no atom moved and the spins started along c. All the others leave it out. A small change in an actinide's spin doesn't show that the coupling matters little.", "The moments on neptunium are the spins alone, without the orbital moment, which opposes the spin and is usually as large or larger. The real moments on neptunium, and their order, may be quite different, or they may vanish.", "With spin–orbit coupling a gap in r²SCAN+U is usually too narrow, so it needn't be nearer the real one than the gap without."], "caution": "Some of these results are doubtful; see the notes after them.", "values": {"magnetic_order": "ferrimagnetic", "kind_of_order_is_decided_in_this_method": true, "net_moment_μB_per_formula_unit": 0.0, "site_moments_μB": {"Np1": 0.88, "Np2": -1.06, "O1": 0.07, "O2": -0.04}, "with_spin_orbit": {"sizes_of_spin_moments_μB": {"Np": {"from": 0.82, "to": 0.98}}}, "without_it_on_the_same_k_points": {"sizes_of_spin_moments_μB": {"Np": {"from": 0.88, "to": 1.06}}}, "list_of_orders": [{"order": "the ground state's order (spins opposed in all of the Np1–Np2 pairs at 4.04 Å, none of the Np2–Np2 pairs at 4.07 Å and none of the Np1–Np1 pairs at 5.59 Å)", "energy_meV_per_magnetic_atom": -10.5}, {"order": "spins opposed in 3/4 of the Np1–Np2 pairs at 4.04 Å, half of the Np2–Np2 pairs at 4.07 Å and half of the Np1–Np1 pairs at 5.59 Å", "energy_meV_per_magnetic_atom": -9.1}, {"order": "spins opposed in half of the Np1–Np2 pairs at 4.04 Å, all of the Np2–Np2 pairs at 4.07 Å and all of the Np1–Np1 pairs at 5.59 Å", "energy_meV_per_magnetic_atom": -8.1}, {"order": "parallel spins", "energy_meV_per_magnetic_atom": 0}]}, "structure": {"cell": {"a": 8.133, "b": 11.186, "c": 8.388}, "sites": [["Rb", "4a", 0, 0, 0], ["Rb", "4c", 0.25, 0.25, 0.25], ["Np", "4b", 0, 0, 0.5], ["Np", "4d", 0.25, 0.25, 0.75], ["O", "4e", 0, 0.25, 0.8308], ["O", "8h", 0, 0.0801, 0.3103], ["O", "16j", 0.1971, 0.1222, 0.5841]], "relaxed_in": "r²SCAN+U (U = 1 eV on Np)", "starting_structure": "a guess, made by putting other elements into another crystal's structure, and relaxing or resizing it with learned potentials"}, "ground_state": {"method": "r²SCAN+U", "program": "dft", "energy_above_hull_meV_per_atom": 0}, "notes_on_the_results": {"notes": ["By their coarse meshes of k-points, the list's energies can be several meV off.", "Learned potentials relaxed some other structures of this formula and put them higher, and DFT didn't calculate them, so one may still be lower.", "Spins are opposed in all of the Np1–Np2 pairs at 4.04 Å and in none of the Np2–Np2 pairs at 4.07 Å. The pairs that O bridges at over 140° are Np–O–Np at 4.04 Å (143°), all opposed; and Np–O–Np at 4.07 Å (143°), all parallel.", "This is the lowest state found from 12 collinear starts. The list's distances and energies, per Np, are from rougher runs with fewer k-points, on the structure relaxed from parallel spins. With the full k-points, and relaxed only where that promised a gain, this state lies 10.5 meV per Np below parallel spins. Relaxing this order promised next to no gain, so its structure is the one to which the parallel start relaxed. The list leaves out further states, from −8.0 up.", "The electrons with a U may settle in several states, and this is the lowest that a search found in this cell."]}}